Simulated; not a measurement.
{"material": "amorphous Nb₂O₅", "defect": "interstitial Cl", "method": "These results are calculated by density functional theory, in the hybrid HSE06 unless a key names another functional. The film is modelled by 6 periodic cells, with no surface, which were chosen from 8 for a low energy and a wide gap. First the learned potential PET-MAD-S 1.6 quenched them from the melt at about 60 K/ps, with springs to keep hot anions from pairing. r²SCAN then aged each by keeping whichever of over 100 local disturbances lowered it, and r²SCAN+rVV10 relaxed it to zero stress. Plain r²SCAN then relaxed its atoms once more. Each site is a random hollow of a cell. The film only relaxes about the defect, and isn't melted or annealed with it, so an impurity that was there during growth may be bonded otherwise. The search can move the defect by a bond or more, and to another place at each charge. Our plane-wave PAW DFT code relaxed each charge at fixed volume and spin, first in r²SCAN (500 eV) from distorted starts and from the neighbouring charges' structures, and then in HSE06 (450 eV) from the best of those, at Γ. Spin–orbit coupling and zero-point motion are left out. Charged cells have Kumagai and Oba's correction, and vertical levels that of Gake et al., both in our own code, with the film's dielectric constants from perturbation theory in r²SCAN, at Γ in one to three of its cells.", "known_error": "In our tests, mostly on vacancies, H and main-group guests in oxides and nitrides, a site's thermodynamic level in HSE06 moved by 0.05 eV in VASP at the same structures (root mean square), by 0.2 in a cell four times as large, and by 0.2 with 60% more starts, which moved a mean of six sites by 0.1. Most hardly moved, and a few by 1 eV or more. Those starts moved HSE06's vertical levels by 0.4 eV, and formation energies in both HSE06 and r²SCAN by 0.2, apart from two sites in Si₃N₄. Where we compared them, HSE06's gaps of such cells lay from about 1.5 eV under measured ones (SiO₂ and AlN) to about 1 over (Nb₂O₅), so whether a level near an edge is in a real film's gap isn't settled.", "check_against_measurements": "In HSE06, eleven vertical levels in amorphous oxides were 0.9 eV from measured absorption, photoemission and detrapping energies (root mean square), which misses our bar of 0.6, though an absorption also has the attraction that these leave out. The error in a change was 1.2 eV, against 2.1 for predicting none. HSE06's thermodynamic levels in two silicate glasses failed against redox potentials in melts: under 80% of pairs were in order, and changes were worse than predicting none. A melt compensates each charge and these cells don't, and the errors follow the defect's charge, by about 1 eV for each unit.", "warnings": ["Some of these results are doubtful; see the notes after them."], "definitions": "A level is the Fermi level at which two relaxed charges are equal in energy, whatever barrier lies between them. A vertical level keeps the atoms of its first charge, and has no attraction between electron and hole. Each method's edges are its own highest filled and lowest empty levels of the same cell with nothing added. They can be tail states, and they and the film's own traps can lie on the miscoordinated atoms that a fast quench leaves. U is the level at which a charge gains an electron less that at which it loses one. It is given only at sites where every carrier is on or beside the defect, so its mean needn't be the difference of the mean levels. A carrier counts as spread if under about half of it lies in a sphere of 15 atoms' volume. So small a cell can't hold a shallow, hydrogen-like state. A state with no unpaired electron is spin-restricted. Each method has its own state of each charge, which is the lowest that it found, except that one with a spread carrier has to be 0.7 eV lower to count, and one with a carrier trapped elsewhere 0.5 eV. Charges that weren't tried can be lower, as the film itself can trap further carriers. A bond is any contact within 0.45 Å of the covalent radii's sum that no third atom bridges at over 80°. Formation energies have the Fermi level at the method's own valence edge, and exchange atoms with Cl₂ molecules. They leave out what the glass itself gained, where undoing the defect shows a gain. An atom's spin or share is that in its Voronoi cell.", "charges_tried": ["+1", "0", "−1"], "site": "2 of 6", "place_angstrom": [1.17, 11.73, 7.59], "the_host_cells_atoms_by_number_of_bonds_in_r2scan": {"Nb": {"4": 1, "5": 5, "6": 20, "7": 4}, "O": {"2": 50, "3": 23, "4": 2}}, "structure_before_relaxing_made_from_the_r2scan_host": {"lattice_angstrom": [[11.391, -0.51, 0.042], [-0.488, 11.584, 0.526], [0.043, 0.534, 10.915]], "positions_angstrom": {"Nb1": [5.26, 10.96, 2.83], "Nb2": [8.76, 9.0, 11.28], "Nb3": [1.95, 8.01, 8.81], "Nb4": [6.69, 5.4, 1.23], "Nb5": [4.83, 7.76, 6.17], "Nb6": [0.37, 0.76, 4.22], "Nb7": [-0.12, 10.13, 8.88], "Nb8": [10.24, 8.6, 3.94], "Nb9": [6.65, 6.08, 8.39], "Nb10": [3.52, 9.68, 0.13], "Nb11": [10.43, 5.07, 1.25], "Nb12": [1.67, 3.04, 1.54], "Nb13": [6.79, 10.19, 5.58], "Nb14": [8.67, 8.37, 7.57], "Nb15": [6.38, 10.34, 8.86], "Nb16": [2.92, 10.44, 4.98], "Nb17": [6.58, 2.56, 7.84], "Nb18": [9.64, 4.57, 8.52], "Nb19": [7.45, 6.84, 4.54], "Nb20": [3.63, 2.32, 9.85], "Nb21": [2.87, 5.06, 4.37], "Nb22": [8.82, 2.01, 4.93], "Nb23": [0.56, 8.46, 0.79], "Nb24": [5.5, 2.83, 3.35], "Nb25": [8.36, 11.47, 2.32], "Nb26": [11.1, 1.34, 9.71], "Nb27": [10.67, 5.27, 5.07], "Nb28": [3.59, 5.12, 7.64], "Nb29": [3.33, 1.75, 6.16], "Nb30": [3.07, 6.44, 1.17], "O31": [2.12, 3.67, 3.23], "O32": [10.57, 5.36, 3.07], "O33": [6.5, 6.59, 6.31], "O34": [5.41, 2.52, 9.53], "O35": [3.23, 4.17, 9.18], "O36": [8.13, 2.49, 6.68], "O37": [4.93, 9.71, 1.4], "O38": [3.04, 1.72, 8.12], "O39": [1.25, 2.47, 10.36], "O40": [4.11, 1.92, 4.41], "O41": [6.8, 0.62, 8.24], "O42": [-0.38, 12.03, 8.93], "O43": [7.72, 4.2, 8.6], "O44": [3.11, 11.46, 6.59], "O45": [9.39, 8.85, 9.34], "O46": [6.4, 5.88, 10.19], "O47": [10.06, 7.05, 0.84], "O48": [3.05, 3.86, 6.32], "O49": [1.02, 10.76, 4.89], "O50": [2.6, 4.69, 0.88], "O51": [3.16, 7.76, 10.23], "O52": [10.87, 7.31, 5.12], "O53": [7.07, 10.4, 3.59], "O54": [5.46, 1.19, 2.3], "O55": [9.95, 3.49, 4.77], "O56": [3.2, 8.7, 5.53], "O57": [7.1, 2.83, 4.18], "O58": [0.13, 9.07, 2.55], "O59": [0.27, 8.11, 9.55], "O60": [9.91, 10.48, 4.14], "O61": [1.52, 9.55, 7.83], "O62": [5.31, 2.24, 6.65], "O63": [1.63, 9.46, -0.65], "O64": [8.53, 4.79, 1.21], "O65": [10.33, 0.9, 5.34], "O66": [8.23, 8.64, 5.63], "O67": [2.51, 8.48, 1.42], "O68": [8.92, 9.64, 1.8], "O69": [7.43, 10.2, 10.33], "O70": [8.78, 7.67, 3.35], "O71": [0.76, 1.55, 2.6], "O72": [7.28, 0.09, 0.97], "O73": [0.87, 6.56, 0.96], "O74": [1.09, 5.4, 5.1], "O75": [6.99, 8.11, 8.61], "O76": [4.61, 4.4, 3.96], "O77": [5.0, 10.75, 4.81], "O78": [10.25, 2.72, 8.81], "O79": [8.63, 6.44, 7.97], "O80": [8.7, 5.75, 5.27], "O81": [7.81, 10.2, 7.48], "O82": [2.1, 6.42, 7.87], "O83": [5.89, 3.76, 1.67], "O84": [7.66, 0.34, 5.22], "O85": [1.57, 1.62, 5.44], "O86": [11.38, 3.4, 1.16], "O87": [4.6, 9.93, 9.5], "O88": [5.85, 8.23, 4.63], "O89": [6.75, 5.88, 3.15], "O90": [10.29, 5.29, 10.01], "O91": [3.28, 10.69, 3.16], "O92": [3.26, 12.01, 11.03], "O93": [10.66, 4.99, 7.04], "O94": [3.22, 2.21, 0.83], "O95": [5.49, 4.56, 7.73], "O96": [4.72, 6.9, 8.0], "O97": [9.01, 1.27, 3.03], "O98": [2.77, 6.39, 3.11], "O99": [7.49, 7.8, 11.74], "O100": [4.89, 6.36, 1.27], "O101": [3.78, 6.2, 5.74], "O102": [10.0, 0.47, 0.26], "O103": [10.79, 9.83, 10.94], "O104": [10.41, 9.2, 7.25], "O105": [5.49, 9.49, 6.96], "Cl106": [1.17, 11.73, 7.59]}}, "gap_in_hse06_ev": 4.24, "gap_in_r2scan_ev": 3.14, "levels": [{"charges": "+1/0", "above_valence_edge_in_hse06_ev": 2.03, "below_conduction_edge_in_hse06_ev": 2.22, "above_valence_edge_in_r2scan_ev": 1.28, "notes_on_hse06": ["Here a carrier lies mainly on the film's atoms beyond the defect's first neighbours at charge 0, in a trap that the film has anyway or that the defect made."]}, {"charges": "0/−1", "above_valence_edge_in_hse06_ev": 1.29, "below_conduction_edge_in_hse06_ev": 2.95, "above_valence_edge_in_r2scan_ev": 0.43, "notes_on_hse06": ["Here a carrier lies mainly on the film's atoms beyond the defect's first neighbours at charge 0, in a trap that the film has anyway or that the defect made."]}, {"charges": "+1/−1", "above_valence_edge_in_hse06_ev": 1.66, "below_conduction_edge_in_hse06_ev": 2.58, "above_valence_edge_in_r2scan_ev": 0.85}], "gained_by_the_glass_itself_in_hse06_ev": 0.04, "gained_by_the_glass_itself_in_r2scan_ev": 0.14, "states_in_hse06": [{"charge": "+1", "unpaired_electrons": 0, "carriers": "on or beside the defect", "lowest_of_the_charges_tried_at_fermi_levels": "below 1.66 eV", "formation_energy_in_hse06_ev": -0.64, "formation_energy_in_r2scan_ev": -0.11, "correction_included_in_hse06_ev": 0.22, "bonds_of_the_added_Cl": "O at 1.65, Nb at 2.66, Nb at 2.89 Å", "new_bonds_between_anions": ["O104–Cl106 at 1.65 Å"], "other_minima": [{"uncorrected_energy_over_this_in_hse06_ev": -0.46, "unpaired_electrons": 0, "carriers": "some trapped elsewhere in the film"}, {"uncorrected_energy_over_this_in_hse06_ev": 0.26, "unpaired_electrons": 0}], "unpaired_electrons_tried_in_either_method": [0, 2], "starts": {"HSE06": 3, "r²SCAN": 28}, "largest_force_ev_per_angstrom": 0.013, "relaxed_positions_of_atoms_that_moved_over_0.15_angstrom": {"Nb1": [5.44, 11.04, 2.75], "Nb3": [2.18, 7.9, 8.79], "Nb5": [4.69, 7.84, 6.29], "Nb6": [0.45, 0.88, 4.09], "Nb7": [-0.18, 10.16, 9.2], "Nb8": [10.04, 8.62, 4.04], "Nb9": [6.6, 5.93, 8.41], "Nb14": [8.53, 8.31, 7.69], "Nb16": [3.12, 10.53, 4.75], "Nb23": [0.55, 8.47, 1.02], "O34": [5.38, 2.33, 9.53], "O35": [3.32, 4.0, 9.16], "O42": [-0.28, 12.06, 9.06], "O49": [1.24, 10.96, 4.51], "O51": [3.31, 7.95, 10.37], "O54": [5.65, 1.25, 2.25], "O55": [9.82, 3.56, 4.7], "O56": [3.37, 8.77, 5.04], "O58": [0.03, 8.99, 2.72], "O59": [0.44, 8.51, 8.36], "O60": [9.94, 10.58, 3.93], "O61": [3.16, 8.59, 7.5], "O63": [1.49, 9.17, -0.77], "O65": [10.4, 1.01, 5.2], "O70": [8.63, 7.71, 3.4], "O71": [0.73, 1.69, 2.48], "O72": [7.43, 0.03, 0.96], "O73": [0.89, 6.65, 0.76], "O77": [5.1, 10.89, 4.74], "O82": [2.1, 6.14, 8.27], "O88": [5.88, 8.32, 4.78], "O91": [3.47, 10.83, 2.95], "O92": [3.01, 11.86, 10.97], "O95": [5.52, 4.4, 7.74], "O96": [4.73, 6.68, 8.1], "O101": [3.62, 6.28, 5.84], "O104": [10.23, 9.65, 7.43], "Cl106": [0.0, 10.35, 6.23]}}, {"charge": "0", "unpaired_electrons": 1, "carriers": "some trapped elsewhere in the film", "formation_energy_in_hse06_ev": 1.38, "formation_energy_in_r2scan_ev": 1.17, "bonds_of_the_added_Cl": "Nb at 2.29 Å", "atoms_with_most_spin": [{"atom": "O76", "spin": 0.58, "from_the_added_atom_angstrom": 6.7, "bonds": "Nb at 1.97, Nb at 2.12 Å"}, {"atom": "O40", "spin": 0.43, "from_the_added_atom_angstrom": 4.9, "bonds": "Nb at 1.92, Nb at 2.04 Å"}], "other_minima": [{"uncorrected_energy_over_this_in_hse06_ev": 0.29, "unpaired_electrons": 1}], "unpaired_electrons_tried_in_either_method": [1], "starts": {"HSE06": 3, "r²SCAN": 27}, "largest_force_ev_per_angstrom": 0.043, "relaxed_positions_of_atoms_that_moved_over_0.15_angstrom": {"Nb1": [5.6, 11.08, 2.63], "Nb3": [2.25, 7.91, 8.89], "Nb5": [4.62, 7.89, 6.35], "Nb7": [-0.64, 9.95, 8.69], "Nb8": [10.2, 8.65, 3.57], "Nb9": [6.47, 5.9, 8.52], "Nb10": [3.61, 9.77, 0.49], "Nb12": [1.61, 3.18, 1.66], "Nb14": [8.18, 8.18, 7.47], "Nb15": [6.36, 10.23, 9.02], "Nb16": [3.06, 10.44, 4.46], "Nb17": [6.52, 2.42, 7.9], "Nb18": [9.5, 4.55, 8.57], "Nb19": [7.31, 7.02, 4.53], "Nb20": [3.39, 2.18, 9.72], "Nb21": [2.65, 5.12, 4.53], "Nb23": [0.65, 8.41, 0.57], "Nb24": [5.66, 2.91, 3.23], "Nb25": [8.65, 11.53, 2.38], "Nb26": [10.88, 1.17, 9.48], "Nb27": [10.48, 5.38, 5.13], "Nb30": [3.18, 6.43, 1.3], "O31": [1.96, 3.76, 3.42], "O33": [6.58, 6.97, 6.58], "O34": [5.2, 2.36, 9.44], "O35": [3.11, 4.02, 9.13], "O37": [5.36, 9.79, 1.29], "O38": [3.16, 1.56, 7.89], "O39": [1.23, 1.93, 9.55], "O40": [4.14, 2.27, 4.22], "O42": [-1.28, 11.8, 8.82], "O43": [7.6, 4.03, 8.72], "O44": [3.29, 11.62, 6.0], "O45": [9.07, 8.62, 9.35], "O46": [6.29, 5.85, 10.31], "O49": [1.23, 10.91, 4.46], "O50": [2.75, 4.64, 1.14], "O51": [3.28, 7.33, 10.3], "O52": [10.81, 7.41, 4.74], "O53": [7.25, 10.45, 3.54], "O55": [9.87, 3.63, 4.8], "O56": [3.27, 8.76, 5.02], "O57": [7.23, 2.82, 4.1], "O58": [0.22, 9.11, 2.28], "O59": [0.38, 8.32, 9.24], "O61": [3.17, 8.63, 7.51], "O63": [2.02, 9.11, -0.67], "O66": [8.06, 8.77, 5.54], "O67": [2.62, 8.39, 1.49], "O68": [9.13, 9.61, 1.8], "O69": [7.51, 10.3, 10.43], "O70": [8.59, 7.71, 3.32], "O72": [7.57, 0.26, 1.0], "O74": [0.98, 5.63, 5.2], "O75": [6.68, 8.2, 8.78], "O77": [5.09, 10.77, 4.51], "O79": [8.37, 6.3, 8.22], "O80": [8.67, 6.05, 5.41], "O81": [7.68, 10.1, 7.51], "O82": [2.03, 6.22, 8.09], "O85": [1.66, 1.67, 5.33], "O87": [4.66, 9.98, 9.78], "O88": [5.71, 8.13, 4.68], "O91": [3.51, 10.64, 2.62], "O92": [3.07, 11.97, 11.05], "O93": [10.45, 5.05, 7.06], "O94": [2.71, 2.13, 0.62], "O96": [4.66, 6.7, 8.08], "O97": [9.19, 1.29, 3.06], "O100": [4.97, 6.5, 1.46], "O102": [10.23, 0.47, 0.33], "O103": [10.84, 9.73, 10.71], "O104": [10.03, 8.55, 7.21], "O105": [5.4, 9.64, 6.82], "Cl106": [1.09, 10.67, 7.38]}}, {"charge": "−1", "unpaired_electrons": 0, "lowest_of_the_charges_tried_at_fermi_levels": "above 1.66 eV", "formation_energy_in_hse06_ev": 2.68, "formation_energy_in_r2scan_ev": 1.6, "correction_included_in_hse06_ev": -0.09, "bonds_of_the_added_Cl": "Nb at 2.29, Nb at 3.10 Å", "other_minima": [{"uncorrected_energy_over_this_in_hse06_ev": 0.05, "unpaired_electrons": 0}], "unpaired_electrons_tried_in_either_method": [0, 2], "starts": {"HSE06": 2, "r²SCAN": 23}, "largest_force_ev_per_angstrom": 0.02, "relaxed_positions_of_atoms_that_moved_over_0.15_angstrom": {"Nb1": [5.59, 11.11, 2.63], "Nb3": [2.26, 7.89, 8.88], "Nb5": [4.62, 7.9, 6.34], "Nb7": [-0.7, 9.92, 8.72], "Nb8": [10.25, 8.65, 3.6], "Nb9": [6.43, 5.88, 8.53], "Nb10": [3.6, 9.79, 0.5], "Nb12": [1.59, 3.16, 1.65], "Nb14": [8.14, 8.16, 7.47], "Nb15": [6.37, 10.2, 9.06], "Nb16": [3.08, 10.46, 4.49], "Nb17": [6.54, 2.39, 7.91], "Nb18": [9.49, 4.56, 8.55], "Nb19": [7.37, 7.0, 4.55], "Nb20": [3.37, 2.16, 9.66], "Nb23": [0.66, 8.41, 0.55], "Nb25": [8.65, 11.53, 2.38], "Nb26": [10.85, 1.16, 9.48], "Nb29": [3.49, 1.62, 6.01], "O31": [2.07, 3.67, 3.38], "O33": [6.57, 6.97, 6.61], "O34": [5.19, 2.35, 9.44], "O35": [3.09, 4.0, 9.11], "O37": [5.36, 9.82, 1.27], "O38": [3.16, 1.52, 7.9], "O39": [1.2, 1.92, 9.51], "O40": [4.2, 1.95, 4.24], "O42": [-1.33, 11.78, 8.85], "O43": [7.57, 4.02, 8.74], "O44": [3.24, 11.43, 6.2], "O45": [9.03, 8.62, 9.38], "O46": [6.24, 5.85, 10.31], "O49": [1.26, 10.94, 4.38], "O50": [2.72, 4.64, 1.09], "O51": [3.32, 7.36, 10.3], "O52": [10.87, 7.39, 4.77], "O53": [7.23, 10.46, 3.55], "O54": [5.58, 1.3, 2.15], "O55": [9.82, 3.65, 4.77], "O56": [3.26, 8.76, 5.0], "O58": [0.22, 9.09, 2.28], "O59": [0.39, 8.34, 9.22], "O61": [3.13, 8.64, 7.5], "O63": [2.03, 9.12, -0.69], "O66": [8.04, 8.77, 5.54], "O68": [9.15, 9.63, 1.83], "O69": [7.51, 10.29, 10.47], "O71": [0.61, 1.67, 2.66], "O72": [7.6, 0.24, 0.97], "O73": [0.91, 6.56, 0.77], "O75": [6.64, 8.21, 8.81], "O77": [5.09, 10.84, 4.54], "O78": [10.08, 2.71, 8.8], "O79": [8.33, 6.29, 8.27], "O80": [8.66, 6.07, 5.44], "O81": [7.67, 10.09, 7.53], "O82": [2.01, 6.21, 8.1], "O85": [1.7, 1.66, 5.32], "O87": [4.65, 10.02, 9.77], "O88": [5.69, 8.09, 4.7], "O91": [3.54, 10.65, 2.64], "O92": [3.04, 11.98, 11.07], "O93": [10.45, 5.05, 7.05], "O94": [2.65, 2.11, 0.6], "O95": [5.4, 4.44, 7.73], "O96": [4.63, 6.69, 8.06], "O100": [4.95, 6.46, 1.49], "O101": [3.65, 6.26, 5.84], "O102": [10.24, 0.49, 0.34], "O103": [10.84, 9.74, 10.72], "O104": [9.98, 8.42, 7.25], "O105": [5.39, 9.63, 6.82], "Cl106": [0.83, 10.67, 7.19]}}], "notes_on_the_results": {"warnings": ["A later check found that this learned potential's quench tends to leave Nb₂O₅ too open. We haven't tested how that affects the defects."]}}